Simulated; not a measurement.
{"title": "A matched pair for the selective deposition of Ru: Ru(tmm)(CO)₃, with EtOH as the inhibitor, on TiN(100) and on Si₃N₄", "precursor": "Ru(tmm)(CO)₃ [tricarbonyl(trimethylenemethane)ruthenium]", "inhibitor": "EtOH [ethanol]", "co-reactant": "H₂ [hydrogen]", "series": ["Selective deposition: each precursor, after EtOH [ethanol], on two surfaces. The first is bare TiN(100), and the second is amorphous Si₃N₄ with 4.3 NH₂ and 4.3 NH per nm²", "Selective deposition: Ru(tmm)(CO)₃ [tricarbonyl(trimethylenemethane)ruthenium], after each inhibitor, on two surfaces. The first is bare TiN(100), and the second is amorphous Si₃N₄ with 4.3 NH₂ and 4.3 NH per nm²"], "method": "Plane-wave PAW DFT, on periodic slabs. Learned potentials quenched any glass and proposed the poses and paths, and r²SCAN+rVV10 refined the lowest, so it gives the structures, bond lengths and charges. The other functionals' energies are single points on those structures, with hybrids only where the slab has a gap. A lower pose or path may exist, and only a few sorts of first reaction were searched. On a layer those were up to three sorts at what is left of the surface, and one attack on the inhibitor.", "known_errors": "Such calculations failed our test of whether they predict a measured selectivity. A kinetic rule, which we fixed beforehand, turned their energies into a call of growth on one surface, on the other, or with no selectivity. It was right for 22 of 50 published cases (44%), where always saying “no selectivity” is right for 25. Of the 25 selective cases it got 6 and had 3 backwards, and it called 9 of the other 25 selective. Where all the functionals agreed it was right for 19 of 38. On 24 further cases it got 11, as does that same guess. This tests the slabs, the energies and that rule together, and says nothing of any one energy's accuracy. The simpler comparisons of rates that are given here weren't tested themselves, and neither they nor the methods' agreement should be read as a forecast of whether or where a film grows. Each surface is one small, ideal patch, which is taken to stay as it is. A rate is that of the most reactive site that was found, however scarce, so a face with few such sites can seem as reactive as one with many. Steps, grain boundaries, dirt, later reactions, the precursor's decomposition in the gas and the growth of nuclei are left out, so a ratio of first steps' rates isn't a film's selectivity. This method's transition states missed our check against measurements: r²SCAN+rVV10 put 18 of 19, mostly of small molecules on silicon and metals, lower against the gas than experiments do, and was off by 0.38 eV on average (76% of their mean size, or 3.7 decades in a rate at 250 °C), and rev-vdW-DF2 by 0.30 eV (59%). A second check judged r²SCAN+rVV10's mean errors by pass marks that we fixed beforehand. Its measurements are mostly of small molecules, and its desorptions mostly of weakly bound ones, near 200 K. The 55 free-energy barriers to desorption from metals were 22% off, mostly too high, which passes, but is no better than guessing one value for all (rev-vdW-DF2 was 30% off, mostly too low, and misses). Without Au and Ag r²SCAN+rVV10's error is 32%, which would miss. The 31 on bare oxides and graphite were 18% off, which passes (rev-vdW-DF2 was 29% off, and misses). The 20 prefactors of desorption were 1.5 decades off, mostly too high, which only just passes, but is no better than guessing one value for all. The 16 free-energy barriers to a first reaction on metals were 26% off, mostly too low, which misses (rev-vdW-DF2 was 26% off, mostly too low, and misses). The 14 free-energy barriers to a layer's decomposition on metals were 51% off, mostly too high, which misses, and is no better than guessing one value for all (rev-vdW-DF2 was 50% off, and misses). The worst was four times too high, in a perfect layer that left its fragments no free site, and 3 more layers gave no value. The 10 chances that a precursor reacts at a collision were 4.2 decades off, too high in 8, which misses, and is no better than guessing one value for all (rev-vdW-DF2 was 4.0 decades off, too high in 8, and misses). About half of those references are our estimates from the dose that saturates a face, whereas the calculation is for its best site. The 12 chances that H₂ or CH₄ reacts at a collision with a metal were 1.6 decades off, too high in 12, which passes (rev-vdW-DF2 was 1.0 decades off, too high in 10, and passes). The 43 full layers' densities were 27% off, which misses. On metals the outcome was right for 42 of 43 molecules that react on heating, and 18 of 27 that leave whole, which misses. Another 5 of its slowest cases hadn't ended. No rate was checked for a precursor of Mo, Ru or Hf, on a native oxide, or for any precursor on a layer. The Si₃N₄ slab isn't in its lowest form. The values here count from the slab as it was prepared, unless they say otherwise.", "definitions": "Energies are electronic ones, in eV, with no zero-point term. A binding energy, a top and a reaction energy count from the surface and the molecule apart, and are negative where they lie lower. A reaction's top is its highest saddle, or what stands in for one, and its products may lie higher still. Its barrier is that top above the whole molecule's bound state, as it's given. No barrier was searched between that state and the gas or a path's start, so the desorption barrier is taken as the binding's size. A reaction's values are those of the site where its path was followed, and its product may lie lower at another. A table of the fastest reaction's rates takes each method's own fastest at each temperature. But on a layer each reaction's way in from the gas was followed too, and gives the top where it's the harder step. A layer's loss counts from the intact layer, with any co-reactant apart. It's that of one of the better-held molecules, so a weaker one may go sooner, and the last ones later. A method that has no value for it is given r²SCAN+rVV10's in the fates. Those and the uptakes are a freshly dosed layer's, before any co-reactant. A star marks what is bound to the surface, and ·H a molecule or ligand that has taken up a hydrogen.", "rates": {"about": "Rates are by transition-state theory, from each named method's energies on r²SCAN+rVV10's structures, with a value for each temperature. The spread is the range of the methods' logarithms. rev-vdW-DF2 and optB88-vdW are close kin, so their agreement shows little. Gases are ideal, with their translation, rigid rotation, symmetry number and spin. Calculated vibrations are r²SCAN+rVV10's harmonic ones, of the whole molecule and of the surface's light atoms that it engages. A small imaginary one counts as real, and any under 50 cm⁻¹ is raised to that. Estimated vibrations come from a rule of ours, which turns a gas's rigid motions into soft vibrations and is fitted to calculated ones, so their prefactors are only typical ones. On 919 calculated states, most of them outside that fit, it misses the free energy's thermal part by 12% on average (about 13-fold in a rate at 280 °C), and by far more with bulky ligands, so it's shifted to match a like calculated state where there is one. For a bulky precursor that is bonded or reacting on an insulator's layer, that shift instead comes from fits of ours to how tightly its structure is held, made on about 4,000 calculated states. With each face left out in turn, they miss those states' thermal part by 5% on average (about threefold in a rate at 250 °C). They're less sure in the most crowded states, and at a top that is no saddle. On a conductor's layer the same fits are used, and are less sure, since they were made on insulators. They're corrected there by half of their mean miss on the clean face, for that precursor or else for others. Every site is taken to cover 0.2 nm², to match the calculated one, to ignore its neighbours and to trap each molecule that strikes it while it's empty. Desorption follows from that by detailed balance. “At once” marks a constant over kT/h, about 10¹³ s⁻¹, where this theory fails and no spread is given. A reaction's rate is how fast an unreacted site is converted for good, if that were its only reaction. A product can fall back until its by-product leaves, or until a further step uses it up, which is assumed to take a second. Only the time that a site spends unreacted is counted, so a rate can exceed that step's. A layer's group that leaves as a molecule counts as lost only once it's in the gas. An H atom that splits off an arriving molecule on a metal is assumed not to return. The rate includes the wait for a molecule, so it can't exceed the collisions, and methods that all reach that limit may still differ on the barrier. Tunnelling, other conformers and a weakly bound molecule's free gliding are left out, so the spread isn't the whole error. These are single steps on an ideal face, and not rates of growth.", "celsius": [150, 250, 350], "pressures_Pa": {"precursor": 10, "inhibitor": 100, "co-reactant": 100}}, "surfaces": {"TiN(100)": {"is": "bare TiN(100)", "work_function_eV": {"r²SCAN+rVV10": 2.79}}, "Si₃N₄": {"is": "amorphous Si₃N₄ with 4.3 NH₂ and 4.3 NH per nm²", "note": "This is one patch of 1.2 nm² of one glass, whose sites differ from each other and from other patches'. Its top has tetrahedra that share an edge, which may be unusually reactive.", "slab's_band_edges_from_the_vacuum_eV": {"r²SCAN+rVV10": {"highest_filled": -4.53, "lowest_empty": -0.76}, "HSE06-D3(BJ)": {"highest_filled": -5.15, "lowest_empty": -0.75}}}}, "precursor_on_the_clean_surfaces": {"TiN(100)": {"cell": "1.16 nm², 104 atoms before the gas, 3×3 k-points and 540 eV", "whole_molecule": {"held_by": "2 bonds between its C and the face's Ti and 3 bonds between its O and the face's Ti", "shortest_distances_Å": {"its C to the face's Ti": 2.13, "its O to the face's Ti": 2.13}, "its_most_stretched_bond": "C–O, by 8%", "bader_charge_of_the_bound_molecule_e": -1.15, "binding_energy_eV": {"r²SCAN+rVV10": -1.53, "rev-vdW-DF2": -1.04, "optB88-vdW": -1.26, "spread": "0.49 eV (32%)"}, "vibrations": "calculated", "desorption": {"log10_prefactor_per_second_at_250_C": 19.3, "log10_rate_constant_per_second": {"r²SCAN+rVV10": [1.7, 5.1, 7.4], "rev-vdW-DF2": [7.6, 9.9, 11.4], "optB88-vdW": [5.0, 7.8, 9.6], "spread": [5.9, 4.8, 4.0]}}}, "fastest_reaction_by_r²SCAN+rVV10_at_250_C": {"equation": "Ru(tmm)(CO)₃ → Ru(tmm)(CO)₂* + CO*", "doubts": ["Some of these results are doubtful; see the notes after them."], "sort": "scission of its Ru–CO bond", "lengths_at_its_top_Å": {"Ru–C, parting": 2.74}, "bader_charge_of_the_gas's_atoms_at_its_end_e": -1.15, "barrier_eV": {"r²SCAN+rVV10": 0.76, "rev-vdW-DF2": 0.74, "optB88-vdW": 0.69, "spread": "0.07 eV (9%)"}, "top_eV": {"r²SCAN+rVV10": -0.77, "rev-vdW-DF2": -0.3, "optB88-vdW": -0.57, "spread": "0.47 eV (61%)"}, "reaction_energy_eV": {"r²SCAN+rVV10": -1.75, "rev-vdW-DF2": -1.32, "optB88-vdW": -1.57, "spread": "0.43 eV (25%)"}, "vibrations": "calculated", "log10_prefactor_per_second_at_250_C": 13.1, "notes_on_the_results": {"doubts": ["By r²SCAN+rVV10 at 250 °C its product mostly falls back, so its rate rests on the assumed further step, and would be higher if that is quicker, as when its parts move apart on the metal or one of them desorbs.", "Its reaction energy is that of a lower form of the product, to which no way was calculated."]}}, "other_reactions": [{"equation": "Ru(tmm)(CO)₃ → RuC₇H₆O₃*, with new covalent bonds", "r²SCAN+rVV10": {"reaction_energy_eV": -1.32}, "notes_on_the_results": {"doubts": ["At 250 °C its product mostly falls back."]}}, {"equation": "Ru(tmm)(CO)₃ → C₇H₅O₃Ru* + H*, by C–H scission, with the H going to the face's N", "r²SCAN+rVV10": {"top_eV": 0.39, "reaction_energy_eV": 0.11}, "notes_on_the_results": {"doubts": ["At 250 °C its product mostly falls back."]}}]}, "Si₃N₄": {"cell": "1.16 nm², 105 atoms before the gas, 1×1 k-points and 540 eV", "whole_molecule": {"held_by": "no bond or hydrogen bond, going by distances", "shortest_distances_Å": {"its H to the face's N": 2.42}, "bader_charge_of_the_bound_molecule_e": -0.03, "binding_energy_eV": {"r²SCAN+rVV10": -0.68, "rev-vdW-DF2": -0.58, "optB88-vdW": -0.78, "HSE06-D3(BJ)": -0.76, "ωB97M-V": -0.72, "spread": "0.20 eV (29%)"}, "vibrations": "calculated", "desorption": {"log10_prefactor_per_second_at_250_C": 17.0, "log10_rate_constant_per_second": {"r²SCAN+rVV10": [10.3, 11.6, 12.4], "rev-vdW-DF2": [11.5, 12.6, "at once"], "optB88-vdW": [9.1, 10.6, 11.7], "HSE06-D3(BJ)": [9.3, 10.8, 11.8], "ωB97M-V": [9.8, 11.2, 12.1], "spread": [2.4, 2.0, null]}}}, "fastest_reaction_by_r²SCAN+rVV10_at_250_C": {"equation": "Ru(tmm)(CO)₃ → Ru(tmm)(CO)₂* + CO", "sort": "loss of its CO to the gas", "lengths_at_its_top_Å": {"Ru–C, parting": 2.59, "Ru–N, forming": 2.79}, "barrier_eV": {"r²SCAN+rVV10": 1.6, "rev-vdW-DF2": 1.56, "optB88-vdW": 1.49, "HSE06-D3(BJ)": 1.6, "ωB97M-V": 1.57, "spread": "0.11 eV (7%)"}, "top_eV": {"r²SCAN+rVV10": 0.92, "rev-vdW-DF2": 0.98, "optB88-vdW": 0.71, "HSE06-D3(BJ)": 0.84, "ωB97M-V": 0.85, "spread": "0.27 eV (29%)"}, "reaction_energy_with_the_by_product_in_the_gas_eV": {"r²SCAN+rVV10": 0.4, "rev-vdW-DF2": 0.5, "optB88-vdW": 0.27, "HSE06-D3(BJ)": 0.17, "ωB97M-V": 0.06, "spread": "0.44 eV (110%)"}, "desorption_barrier_of_the_by_product_eV": {"r²SCAN+rVV10": 0.23, "rev-vdW-DF2": 0.2, "optB88-vdW": 0.27, "HSE06-D3(BJ)": 0.23, "ωB97M-V": 0.22, "spread": "0.07 eV (30%)"}, "vibrations": "calculated", "log10_prefactor_per_second_at_250_C": 13.0}, "other_reactions": [{"equation": "N–H* + Ru(tmm)(CO)₃ → N–Ru(CO)₃(tmm·H)*", "doubts": ["Some of these results are doubtful; see the notes after them."], "r²SCAN+rVV10": {"reaction_energy_eV": -0.41}, "notes_on_the_results": {"doubts": ["At 250 °C its product mostly falls back.", "Its saddle is very loose, or another motion's.", "Its reaction energy is that of a lower form of the product, to which no way was calculated."]}}, {"equation": "Ru(tmm)(CO)₃ → RuC₇H₆O₃(NH₂)*, with what it took from the face in brackets", "r²SCAN+rVV10": {"top_eV": 0.96, "reaction_energy_eV": -0.61}}]}}, "inhibitor_on_the_clean_surfaces": {"TiN(100)": {"cell": "1.16 nm², 104 atoms before the gas, 3×3 k-points and 540 eV", "whole_molecule": {"held_by": "1 bond between its O and the face's Ti and 1 hydrogen bond between its H and the face's N", "shortest_distances_Å": {"its O to the face's Ti": 2.28, "its H to the face's N": 2.18}, "bader_charge_of_the_bound_molecule_e": -0.03, "binding_energy_eV": {"r²SCAN+rVV10": -0.9, "rev-vdW-DF2": -0.77, "optB88-vdW": -0.86, "spread": "0.13 eV (14%)"}, "vibrations": "calculated", "desorption": {"log10_prefactor_per_second_at_250_C": 16.7, "log10_rate_constant_per_second": {"r²SCAN+rVV10": [7.2, 9.0, 10.2], "rev-vdW-DF2": [8.7, 10.2, 11.2], "optB88-vdW": [7.6, 9.4, 10.5], "spread": [1.5, 1.2, 1.0]}}}, "fastest_reaction_by_r²SCAN+rVV10_at_250_C": {"equation": "EtOH → OEt* + H*, by O–H scission, with the H going to the face's N", "doubts": ["Some of these results are doubtful; see the notes after them."], "sort": "scission of its O–H bond at the face's N", "lengths_at_its_top_Å": {"O–H, parting": 1.27, "H–N, forming": 1.26}, "bader_charge_of_the_gas's_atoms_at_its_end_e": -0.27, "barrier_eV": {"r²SCAN+rVV10": 0.35, "rev-vdW-DF2": 0.37, "optB88-vdW": 0.4, "spread": "0.05 eV (14%)"}, "top_eV": {"r²SCAN+rVV10": -0.55, "rev-vdW-DF2": -0.4, "optB88-vdW": -0.46, "spread": "0.15 eV (27%)"}, "vibrations": "calculated", "log10_prefactor_per_second_at_250_C": 12.6, "notes_on_the_results": {"doubts": ["By r²SCAN+rVV10 at 250 °C its H could return within a second, so its rate holds only if that H is carried off."]}}, "other_reactions": [{"equation": "EtOH → C₂H₅O* + H*, by C–H scission, with the H going to the face's N", "notes_on_the_results": {"doubts": ["At 250 °C its product mostly falls back."]}}, {"equation": "EtOH → C₂H₅O* + H*, by C–H scission, on the face's metal atoms", "r²SCAN+rVV10": {"top_eV": 0.86}}]}, "Si₃N₄": {"cell": "1.16 nm², 105 atoms before the gas, 1×1 k-points and 540 eV", "whole_molecule": {"held_by": "1 hydrogen bond between its H and the face's N and 2 hydrogen bonds between its O and the face's H", "shortest_distances_Å": {"its H to the face's N": 1.91, "its O to the face's H": 2.01}, "bader_charge_of_the_bound_molecule_e": -0.04, "binding_energy_eV": {"r²SCAN+rVV10": -0.88, "rev-vdW-DF2": -0.81, "optB88-vdW": -0.9, "HSE06-D3(BJ)": -0.88, "ωB97M-V": -0.84, "spread": "0.09 eV (10%)"}, "vibrations": "calculated", "desorption": {"log10_prefactor_per_second_at_250_C": 16.6, "log10_rate_constant_per_second": {"r²SCAN+rVV10": [7.3, 9.1, 10.3], "rev-vdW-DF2": [8.1, 9.7, 10.8], "optB88-vdW": [7.1, 8.9, 10.1], "HSE06-D3(BJ)": [7.4, 9.1, 10.3], "ωB97M-V": [7.8, 9.5, 10.6], "spread": [1.0, 0.8, 0.7]}}}, "fastest_reaction_by_r²SCAN+rVV10_at_250_C": {"equation": "EtOH → OEt* + H*, by O–H scission, opening one of the face's Si–N bonds", "doubts": ["Some of these results are doubtful; see the notes after them."], "sort": "scission of its O–H bond", "lengths_at_its_top_Å": {"O–H, parting": 1.87, "N–Si, parting": 1.9, "H–N, forming": 1.02, "O–Si, forming": 2.41}, "bader_charge_of_the_gas's_atoms_at_its_end_e": -0.49, "barrier_eV": {"r²SCAN+rVV10": 1.29, "rev-vdW-DF2": 1.23, "optB88-vdW": 1.26, "HSE06-D3(BJ)": 1.37, "ωB97M-V": 1.35, "spread": "0.14 eV (11%)"}, "top_eV": {"r²SCAN+rVV10": 0.41, "rev-vdW-DF2": 0.42, "optB88-vdW": 0.36, "HSE06-D3(BJ)": 0.49, "ωB97M-V": 0.51, "spread": "0.15 eV (37%)"}, "vibrations": "calculated", "log10_prefactor_per_second_at_250_C": 11.8, "notes_on_the_results": {"doubts": ["Its reaction energy is that of a lower form of the product, to which no way was calculated."]}}, "other_reactions": [{"equation": "NH₂* + EtOH → OEt* + NH₃", "r²SCAN+rVV10": {"reaction_energy_with_the_by_product_in_the_gas_eV": -0.73}}]}}, "inhibitor_layers": {"TiN(100)": {"form": "a layer of C₂H₅O from EtOH, held by O–Ti bonds (EtOH → C₂H₅O* + ½ H₂)", "molecules_in_the_cell": 12, "molecules_per_nm2": 6.7, "bonds_to_the_face": {"O–Ti": {"for_each_molecule": 1.0, "mean_Å": 1.82}}, "share_of_the_face_hidden_from_above": 0.98, "widest_opening_from_above_Å": 0.5, "widest_opening_with_one_missing_Å": 2.6, "energy_of_adding_the_first_eV": {"r²SCAN+rVV10": -1.43, "rev-vdW-DF2": -1.22, "optB88-vdW": -1.38, "spread": "0.21 eV (15%)"}, "loss_by_heat": {"equation": "C₂H₅O* → C₂H₅* + O*", "doubts": ["Some of these results are doubtful; see the notes after them."], "top_eV": {"r²SCAN+rVV10": 1.98, "rev-vdW-DF2": 2.0, "optB88-vdW": 1.9, "spread": "0.10 eV (5%)"}, "reaction_energy_eV": {"r²SCAN+rVV10": 0.72, "rev-vdW-DF2": 0.97, "optB88-vdW": 0.84, "spread": "0.25 eV (35%)"}, "vibrations": "calculated and estimated", "log10_rate_of_crossing_its_top_per_molecule_per_second": {"r²SCAN+rVV10": [-9.0, -4.7, -1.7], "rev-vdW-DF2": [-9.2, -4.8, -1.8], "optB88-vdW": [-8.1, -3.9, -1.1], "spread": [1.1, 0.9, 0.7]}, "notes_on_the_results": {"doubts": ["By r²SCAN+rVV10 at 250 °C its product mostly falls back, so its rate of crossing is an upper limit on its decomposing by this path.", "In C₂H₅O* → C₂H₅* + O* nothing was followed to the gas. Its products lie where the path ended, which may be far above their lowest places. So the molecule may decompose nearly as fast as it crosses that top."]}}, "loss_by_H₂": {"equation": "C₂H₅O* + H₂ → EtOH + H*", "top_eV": {"r²SCAN+rVV10": 0.44, "rev-vdW-DF2": 0.51, "optB88-vdW": 0.56, "spread": "0.12 eV (27%)"}, "note": "In r²SCAN+rVV10 its top is crossed far faster than this, and the rate is set by the escape of what leaves.", "reaction_energy_with_the_by_product_adsorbed_eV": {"r²SCAN+rVV10": 0.4, "rev-vdW-DF2": 0.48, "optB88-vdW": 0.53, "spread": "0.13 eV (32%)"}, "reaction_energy_with_the_by_product_in_the_gas_eV": {"r²SCAN+rVV10": 2.13, "rev-vdW-DF2": 2.01, "optB88-vdW": 2.23, "spread": "0.22 eV (10%)"}, "vibrations": "calculated", "log10_rate_per_molecule_per_second": {"rev-vdW-DF2": [-15.9, -11.3, -8.1], "optB88-vdW": [-18.5, -13.4, -9.9]}}}, "Si₃N₄": {"form": "a layer of C₂H₅O and H from EtOH, held by O–Si bonds, in which each molecule has opened one of the face's own bonds (EtOH → C₂H₅O* + H*)", "doubts": ["Some of these results are doubtful; see the notes after them."], "molecules_in_the_cell": 2, "molecules_per_nm2": 1.7, "height_Å": 3.8, "bonds_to_the_face": {"O–Si": {"for_each_molecule": 1.0, "mean_Å": 1.65}}, "share_of_the_face_hidden_from_above": 0.34, "widest_opening_from_above_Å": 6.7, "widest_opening_with_one_missing_Å": 8.9, "face's_protons_left_in_the_cell": {"N–H": 17}, "energy_of_adding_the_first_eV": {"r²SCAN+rVV10": -1.98, "rev-vdW-DF2": -1.71, "optB88-vdW": -1.88, "HSE06-D3(BJ)": -1.9, "ωB97M-V": -1.98, "spread": "0.27 eV (14%)"}, "notes_on_the_results": {"doubts": ["By r²SCAN+rVV10 this form wouldn't be taken up in 100 s at 100 Pa and then stay for a second, between 100 and 300 °C, so the layer may not form.", "The layer that we call full hides 34% of the face, not counting the face's own groups, and has an opening 6.7 Å wide. One more molecule can be added, and only our criterion on its energy stops the layer there.", "Its first molecule's energy is -1.98 eV in r²SCAN+rVV10, where the separate calculation of its reactions on the clean face gave -1.26, at another site or in another pose or cell."]}}}, "precursor_on_a_full_layer": {"TiN(100)": {"cell": "1.78 nm², with 256 atoms in the slab and its layer, 2×2 k-points and a cutoff of 540 eV", "not_searched": ["The clean face's reaction Ru(tmm)(CO)₃ → C₇H₅O₃Ru* + H*, by C–H scission, with the H going to the face's N wasn't searched here.", "The clean face's reaction Ru(tmm)(CO)₃ → RuC₇H₆O₃*, with new covalent bonds wasn't searched here."], "whole_molecule": {"held_by": "no bond or hydrogen bond, going by distances", "shortest_distances_Å": {"its H to an inhibitor's H": 2.25}, "height_of_its_Ru_above_the_undisturbed_layer's_highest_heavy_atom_Å": 3.6, "bader_charge_of_the_bound_molecule_e": -0.01, "binding_energy_eV": {"r²SCAN+rVV10": -0.41, "rev-vdW-DF2": -0.35, "optB88-vdW": -0.53, "spread": "0.18 eV (44%)"}, "vibrations": "estimated", "desorption": {"log10_rate_constant_per_second": {"r²SCAN+rVV10": ["at once", "at once", "at once"], "rev-vdW-DF2": ["at once", "at once", "at once"], "optB88-vdW": [12.6, "at once", "at once"]}}}, "fastest_reaction_by_r²SCAN+rVV10_at_250_C": {"equation": "Ru(tmm)(CO)₃ → Ru(tmm)(CO)₂* + CO*", "doubts": ["Some of these results are doubtful; see the notes after them."], "sort": "scission of its Ru–CO bond", "lengths_at_its_top_Å": {"Ru–C, parting": 3.09}, "barrier_eV": {"r²SCAN+rVV10": 2.38, "rev-vdW-DF2": 2.51, "optB88-vdW": 2.37, "spread": "0.14 eV (6%)"}, "top_eV": {"r²SCAN+rVV10": 1.98, "rev-vdW-DF2": 2.16, "optB88-vdW": 1.84, "spread": "0.32 eV (16%)"}, "reaction_energy_eV": {"r²SCAN+rVV10": 0.85, "rev-vdW-DF2": 1.05, "optB88-vdW": 0.76, "spread": "0.29 eV (34%)"}, "vibrations": "estimated", "log10_prefactor_per_second_at_250_C": 12.8, "notes_on_the_results": {"doubts": ["By r²SCAN+rVV10 at 250 °C its product mostly falls back, so its rate rests on the assumed further step, and would be higher if that is quicker."]}}}, "Si₃N₄": "It wasn't calculated, since this layer isn't shown to stay at any of these temperatures, by any of the methods."}, "precursor_on_a_layer_with_one_molecule_missing": {"TiN(100)": {"cell": "1.78 nm², with 248 atoms in the slab and its layer, 2×2 k-points and a cutoff of 540 eV", "not_searched": ["The clean face's reaction Ru(tmm)(CO)₃ → C₇H₅O₃Ru* + H*, by C–H scission, with the H going to the face's N wasn't searched here.", "The clean face's reaction Ru(tmm)(CO)₃ → RuC₇H₆O₃*, with new covalent bonds wasn't searched here."], "whole_molecule": {"held_by": "no bond or hydrogen bond, going by distances", "shortest_distances_Å": {"its C to an inhibitor's H": 2.79}, "height_of_its_Ru_above_the_undisturbed_layer's_highest_heavy_atom_Å": 2.4, "bader_charge_of_the_bound_molecule_e": -0.01, "binding_energy_eV": {"r²SCAN+rVV10": -0.6, "rev-vdW-DF2": -0.5, "optB88-vdW": -0.75, "spread": "0.25 eV (42%)"}, "vibrations": "estimated", "desorption": {"log10_prefactor_per_second_at_250_C": 17.6, "log10_rate_constant_per_second": {"r²SCAN+rVV10": [11.7, 12.9, "at once"], "rev-vdW-DF2": ["at once", "at once", "at once"], "optB88-vdW": [9.9, 11.4, 12.4]}}}, "fastest_reaction_by_r²SCAN+rVV10_at_250_C": {"equation": "Ru(tmm)(CO)₃ → Ru(tmm)(CO)₂* + CO*", "doubts": ["Some of these results are doubtful; see the notes after them."], "sort": "scission of its Ru–CO bond", "lengths_at_its_top_Å": {"Ru–C, parting": 2.65}, "barrier_eV": {"r²SCAN+rVV10": 1.57, "rev-vdW-DF2": 1.97, "optB88-vdW": 1.8, "spread": "0.40 eV (25%)"}, "reaction_energy_eV": {"r²SCAN+rVV10": 0.8, "rev-vdW-DF2": 1.3, "optB88-vdW": 0.87, "spread": "0.50 eV (62%)"}, "vibrations": "estimated", "log10_prefactor_per_second_at_250_C": 11.0, "notes_on_the_results": {"doubts": ["By r²SCAN+rVV10 at 250 °C its product mostly falls back, so its rate rests on the assumed further step, and would be higher if that is quicker, as when its parts move apart on the metal or one of them desorbs."]}}, "log10_rate_of_the_fastest_reaction_per_site_per_second": {"r²SCAN+rVV10": [-25.7, -23.7, -22.4], "rev-vdW-DF2": [-31.6, -28.5, -26.4], "optB88-vdW": [-26.5, -24.4, -22.9], "spread": [5.9, 4.8, 4.0]}}, "Si₃N₄": "It wasn't calculated, since this layer isn't shown to stay at any of these temperatures, by any of the methods."}, "comparison": {"about": "These are calculated steps on ideal slabs, and no forecast of whether or where a film grows, even where the methods agree. A rule that we built on such steps called 22 of 50 published cases of selective deposition rightly (44%), where always saying “no selectivity” gets 25. What follows comes from the same states as the rates above. The precursor's uptake is how often an empty site gains it for at least a second. Where the bound molecule stays that long, every collision is assumed to count, less any that a calculated saddle before that state turns back. Otherwise it's the collisions times the chance of its likeliest reaction that leaves its central atom there. It has a range where a product can fall back or carry that atom off, or where the whole molecule, if it ignored its neighbours, would fill most sites but leaves within a second, as the further step that uses that state up takes a second or no time. Where r²SCAN+rVV10 has a by-product leave within that second, its calculated exit is the further step, and gives no range. By our own criterion the inhibitor stays where a lone molecule takes the layer's form within 100 s at 100 Pa, and then can't return to the gas within a second. A form that loses an H to a metal, or an acidic one to a bare metallic nitride's N or a metal's adsorbed O (whose hop to the metal is assumed), stays instead unless it's over 0.2 eV uphill in free energy, with that H adsorbed or gone as H₂ at 0.1 Pa, and always where we lack the H's energy. The layer is then taken to be complete, unless heat removes one of its molecules, or takes one over the top of a scission on a metal (other than a β hydrogen's), within a second, which may only thin it, and the precursor then has no rate. Nor has it where a form that wouldn't last crosses such a top, or loses one of two fragments other than H, sooner than it returns to the gas. Otherwise, where no form stays the surface is taken to be clean, though a few molecules may still break there, and where only another form does, whose layer wasn't calculated, the precursor has no rate. A layer is full by our own cut-off on what a further molecule gains, and a missing molecule's site is as it was before the inhibitor came. Further bonds, cross-links and reactions of a molecule's leftover ligands are left out, and only a few sorts of loss were searched. A form that has given off a by-product is assumed not to return, though on a hydroxylated oxide it might, by taking a neighbouring OH's proton.", "the_inhibitor's_fate": {"TiN(100)": {"r²SCAN+rVV10": ["stays", "stays", "stays"], "rev-vdW-DF2": ["stays", "stays", "stays"], "optB88-vdW": ["stays", "stays", "stays"]}, "Si₃N₄": {"r²SCAN+rVV10": ["doesn't stay by the paths that were found", "doesn't stay by the paths that were found", "doesn't stay by the paths that were found"], "rev-vdW-DF2": ["doesn't stay by the paths that were found", "doesn't stay by the paths that were found", "doesn't stay by the paths that were found"], "optB88-vdW": ["doesn't stay by the paths that were found", "doesn't stay by the paths that were found", "doesn't stay by the paths that were found"], "HSE06-D3(BJ)": ["doesn't stay by the paths that were found", "doesn't stay by the paths that were found", "doesn't stay by the paths that were found"], "ωB97M-V": ["doesn't stay by the paths that were found", "doesn't stay by the paths that were found", "doesn't stay by the paths that were found"]}}, "log10_of_the_precursor's_uptake_on_TiN(100)_over_that_on_Si₃N₄": {"without the inhibitor": {"r²SCAN+rVV10": ["9.8 to 14.6", "7.6 to 13.8", "4.3 to 12.1"], "rev-vdW-DF2": ["6.8 to 14.6", "3.6 to 12.0", "0.9 to 9.7"], "optB88-vdW": ["6.6 to 12.8", "3.6 to 11.2", "0.9 to 9.0"], "spread": [3.2, 4.0, 3.4]}}, "at_250_C": {"the inhibitor": "By r²SCAN+rVV10, on TiN(100) the inhibitor stays, and on Si₃N₄ it doesn't stay by the paths that were found. On TiN(100) the layer's form lasts only if the H that it loses is carried off. On Si₃N₄ the inhibitor would react in about 10^3.8 s, so a longer dose or a slightly lower barrier would leave some of it. ", "without the inhibitor": "By r²SCAN+rVV10, on TiN(100) the precursor is taken up by reacting (Ru(tmm)(CO)₃ → Ru(tmm)(CO)₂* + CO*), at about 10^3 s⁻¹, or at about 10^4 s⁻¹ if the product of another path (Ru(tmm)(CO)₃ → RuC₇H₆O₃*, with new covalent bonds), which can fall back, is used up at once. On Si₃N₄ the precursor is taken up by reacting (Ru(tmm)(CO)₃ → Ru(tmm)(CO)₂* + CO), at about 10^-10 s⁻¹, or at about 10^-5 s⁻¹ if the product of another path (N–H* + Ru(tmm)(CO)₃ → N–Ru(CO)₃(tmm·H)*), which can fall back, is used up at once. Its calculated uptake is at least tenfold faster on TiN(100) by all 3 methods."}}, "run_times": {"about": "Measured hours of all the calculations that this pair draws on, most of which other records share. A card is a GPU.", "programs": ["dft", "dft", "PET-MAD-S 1.6.0", "dft-python", "simple-dftd3 1.7"], "r²SCAN+rVV10": {"core_hours": 2245.74}, "rev-vdW-DF2": {"core_hours": 199.65}, "optB88-vdW": {"core_hours": 261.82}, "HSE06-D3(BJ)": {"core_hours": 3.39, "card_hours": 0.12}, "ωB97M-V": {"core_hours": 6.25, "card_hours": 0.21}, "searches, and other runs": {"core_hours": 949.47, "card_hours": 0.26}}}